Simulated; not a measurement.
{"what": "the Ti 2p XPS line, atom by atom", "series": ["the Ti 2p line in this stack, by the atom's bonds and depth, with typical atoms of the commonest and the most unlike bondings", "the Ti 2p line of Ti in each bonding at an interface, from that of the TiN electrode there, by the stack"], "stack": "monoclinic HfO₂(010) between TiN(001) electrodes", "model": "The clean cell has 288 atoms and an area of 107 Å², with sides of 10.6 and 10.7 Å. It repeats the electrode and the oxide with no vacuum, so it's a shorted capacitor with two interfaces, whose outer planes of metal are 21.5 Å apart. The electrode is 5 atomic planes of rock-salt TiN(001). It's strained by +2.5% and −3.0% in the plane, to fit the oxide, which has r²SCAN's lattice. The oxide has its exact formula, with no further oxygen for the electrode. From interface 1 to 2, its planes of 8 cations have 12, 12, 16, 16, 16, 16, 13 and 11 O atoms before, between and after them. The electrode has drawn O outwards, so that the oxide's outer layers are rebuilt and have O vacancies of their own. The learned potential PET-MAD annealed its faces from 2200 K, with springs that kept the electrode whole and the layers from mixing. r²SCAN took the lowest of 3 such stacks, tried 14 local disturbances on it (none of the last round lowered it by over 0.06 eV), and relaxed its atoms and period. It is one model, and a real interface has many structures. ", "method": "XPS binding energies by ΔSCF in VASP 6.6.1, with plane waves to 420 eV and PAW potentials, in the meta-GGA r²SCAN, the meta-GGA LAK and the GGA PBEsol, each self-consistent. A binding energy is the total energy with one core electron taken from one atom, less the ground state's, with the atoms held. The valence electrons relax about the hole. The hole is spherical and has no spin, and the other core electrons are frozen, so there are no multiplets, spin–orbit splittings, satellites or widths. The structures were relaxed beforehand in our DFT code's r²SCAN. The runs have the one k-point (¼, ¼, 0), 0.2 eV of Gaussian smearing and no spin. The electron goes to the Fermi level, so the cell stays neutral. The hole's periodic images are removed by this study's own model of a Gaussian charge between grounded plates, with the oxide's calculated optical permittivity. The metal's electrons screen the hole, partly on its own atom, whose gain is counted in the bands within about 1 eV of the Fermi level. Holes are made only in the metal and within about 5.5 Å of it, since in so small a cell a further one and its images can pull the oxide's conduction band down to the Fermi level. The PAW files are Hf_sv_GW, N, O and Ti_sv. Where mixing didn't settle, a run went on by direct minimisation, and any error from FEXCP is that first try's.", "known_errors": "Against measurements, this study's HSE06 values (r²SCAN's at metals) were off on average by 0.32 eV (28.4%) in 55 shifts of atoms at interfaces or defects (with the right sign in 50 of the 51 of 0.3 eV or more), 0.33 eV (12.1%) in 16 shifts between layers (with the right sign in 16 of the 16 of 0.3 eV or more) and 0.42 eV (42% of a typical shift of 1 eV) in 38 lines counted from another element's or from a metal's Fermi level. Our marks are 25% with nine right signs in ten for each of the first two groups, and 0.5 eV for the third. By those, the first misses. Without GeO₂'s values, whose miss led us to change Ge's PAW file, the first group was 0.29 eV (26.6%) off, and the first misses. 49 more measured values have no calculated one. A measured peak's assignment to a bonding is itself often inferred, and some were measured on another shell, as Ga's and Ge's 3d. As a test of the frozen core, HSE06's shifts between gas molecules were set against all-electron ΔSCF in PySCF: Ti 2p was, in one shift, 0.29 eV (7%) too large. The oxide's binding energies include this model's interface dipole, and are probably too high: against 18 measurements, such stacks' barriers for electrons in our DFT code's HSE06 were 0.8 eV off on average (25%) with oxidised interfaces and 1.3 eV (42%) with stoichiometric ones, mostly too low. In r²SCAN, in two stacks on Ru, a 4 × 4 mesh of k-points lowered the metal's line by 0.12 to 0.13 eV, which can be most of a metal atom's shift, and six of the oxide's by up to 0.06 eV (6% of a shift of 1 eV). In four stacks, twice the area moved eight of the oxide's lines by −0.07 to +0.12 eV. It raised most those whose hole draws part of an electron into the oxide, as happens where the barrier is low. ", "conventions": "A shift is positive where the binding energy is higher, and counts from a layer's mean line in the clean stack: Ti 2p from that of the electrode. A mean line is that of the layer's regular inner atoms, with their mean initial state and the mean screening of up to three of them. In the oxide they are those 3 to 5.5 Å from the metal, which screens them more than it would a thick film, and so unevenly that this zero is uncertain by a few tenths of an eV. A shift's initial-state part is that of the core's Kohn–Sham level in the ground state, and its final-state part is the rest, which comes from how the hole is screened. Each binding energy is calculated as a difference from the same line in a gas, and put on an absolute scale by the measured Ti 2p₃/₂ at 465.4 eV in TiCl₄ (as given in Kahk, Faraday Discuss., 236, 364, 2022). A shift uses no measured value. Bader charges are our DFT code's, in r²SCAN, without the hole. Atoms keep their numbers in the clean stack. A depth counts from the plane that divides two layers, which an interface's own atoms can lie on either side of.", "mean_lines": [{"line": "Ti 2p", "layer": "electrode", "inner_atoms": 12, "of_which_a_hole_counts_in_the_mean": 1, "shift_eV": "the zero", "Ti 2p₃/₂ binding energy from the Fermi level, eV": {"r²SCAN": 455.09, "LAK": 454.97, "PBEsol": 455.52}, "standard_deviation_of_their_initial_state_shifts_in_PBEsol_eV": 0.02}], "atoms_with_a_hole": [{"atom": "Ti55", "place": "4.2 Å into the electrode from the electrode's outer plane at interface 1", "bonds_angstrom": {"N51": 2.087, "N73": 2.094, "N49": 2.106, "N52": 2.111, "N25": 2.13, "N61": 2.142}, "bader_charge": 1.83, "Ti 2p shift, eV": {"r²SCAN": -0.01, "LAK": -0.01, "PBEsol": 0.0}, "parts_of_PBEsol's_shift_eV": {"initial_state": 0.0, "final_state": 0.0}, "Ti 2p₃/₂ binding energy from the Fermi level, eV": {"r²SCAN": 455.08, "LAK": 454.96, "PBEsol": 455.52}}, {"atom": "Ti112", "place": "in the electrode's outer plane at interface 1", "bonds_angstrom": {"N108": 2.007, "N80": 2.057, "N101": 2.06, "N107": 2.157, "O125": 2.188, "N100": 2.24}, "bader_charge": 1.87, "Ti 2p shift, eV": {"r²SCAN": 0.05, "LAK": 0.05, "PBEsol": 0.04}, "parts_of_PBEsol's_shift_eV": {"initial_state": 0.04, "final_state": 0.0}, "Ti 2p₃/₂ binding energy from the Fermi level, eV": {"r²SCAN": 455.14, "LAK": 455.02, "PBEsol": 455.56}}, {"atom": "Ti113", "place": "in the electrode's outer plane at interface 1", "bonds_angstrom": {"O123": 2.05, "N109": 2.071, "N102": 2.077, "N108": 2.139, "N101": 2.151, "N81": 2.229}, "bader_charge": 1.97, "Ti 2p shift, eV": {"r²SCAN": 0.52, "LAK": 0.56, "PBEsol": 0.45}, "parts_of_PBEsol's_shift_eV": {"initial_state": 0.49, "final_state": -0.04}, "Ti 2p₃/₂ binding energy from the Fermi level, eV": {"r²SCAN": 455.61, "LAK": 455.52, "PBEsol": 455.97}}, {"atom": "Ti14", "place": "in the electrode's outer plane at interface 2", "bonds_angstrom": {"N30": 1.968, "N3": 2.031, "N21": 2.112, "N10": 2.117, "N2": 2.148}, "bader_charge": 1.81, "Ti 2p shift, eV": {"r²SCAN": -0.02, "LAK": -0.01, "PBEsol": -0.06}, "parts_of_PBEsol's_shift_eV": {"initial_state": -0.1, "final_state": 0.04}, "Ti 2p₃/₂ binding energy from the Fermi level, eV": {"r²SCAN": 455.07, "LAK": 454.96, "PBEsol": 455.46}}], "agreement_of_the_functionals_on_those_shifts": {"margin": 0.1, "all methods": {"on_each_atom's_sign": {"agree": 1, "disagree": 0, "too_close_to_tell": 3}, "on_each_pair's_order": {"agree": 3, "disagree": 0, "too_close_to_tell": 3}}, "LAK against r²SCAN": {"on_each_atom's_sign": {"agree": 1, "disagree": 0, "too_close_to_tell": 3}, "on_each_pair's_order": {"agree": 3, "disagree": 0, "too_close_to_tell": 3}, "mean_difference": 0.0125, "mean_absolute_difference_as_percent_of_the_mean_size": 8.3, "mean_absolute_difference_in_changes_between_atoms_as_percent_of_their_mean_size": 7.7}, "PBEsol against r²SCAN": {"on_each_atom's_sign": {"agree": 1, "disagree": 0, "too_close_to_tell": 3}, "on_each_pair's_order": {"agree": 3, "disagree": 0, "too_close_to_tell": 3}, "mean_difference": -0.0275, "mean_absolute_difference_as_percent_of_the_mean_size": 21.7, "mean_absolute_difference_in_changes_between_atoms_as_percent_of_their_mean_size": 16.1}}, "PBEsol's initial-state shifts of all the Ti atoms, with no hole": [{"layer": "electrode", "bonded_to": "five N", "atoms": 1, "mean_eV": -0.1}, {"layer": "electrode", "bonded_to": "six N", "atoms": 36, "mean_eV": -0.1, "range_eV": [-0.26, 0.03]}, {"layer": "electrode", "bonded_to": "five N and one O", "atoms": 23, "mean_eV": 0.13, "range_eV": [0.0, 0.49]}], "median minutes for one hole on 32 CPUs, with each functional starting from the last one's orbitals": {"PBEsol": 18.1, "r²SCAN": 18.1, "LAK": 16.8}, "run_times": ["single points of the ground state in VASP, in PBEsol, then r²SCAN, then LAK (288 atoms): 6,211 s on 32 vCPUs (AMD EPYC).", "single points with a core hole in VASP, in PBEsol, then r²SCAN, then LAK, 4 runs (288 atoms): 2,615 to 3,674 s each on 32 vCPUs (AMD EPYC, Intel Xeon)."]}